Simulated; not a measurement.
{"formula": "LaCrRuO6", "space_group": "P-1", "property": "band gap and magnetic moments under pressure", "method": {"name": "r²SCAN+U (U = 1 eV on Cr), from cells of slightly less and more volume with the shape and atoms relaxed, at 0 K", "program": "dft", "known_error": "In our tests of r²SCAN on nine mostly stiff crystals without moments, the gap's dE/d ln V was on average 1.0 eV from the measured one and its dE/dP 7 meV per GPa, though a soft crystal's error per GPa can be many times that, and those tests say nothing of a magnet's slopes."}, "notes": ["The remaining notes are on the crystal's structure and ground state.", "r²SCAN+U can choose the wrong magnetic order, or give one to a crystal that really has none.", "With a U, an order of the d orbitals can distort a crystal far more than it really does."], "caution": "Some of these results are doubtful; see the notes after them.", "structure": {"cell": {"a": 5.066, "b": 5.084, "c": 10.365, "alpha": 90.19, "beta": 90.73, "gamma": 119.14}, "sites": [["La", "1a", 0, 0, 0], ["La", "1b", 0, 0, 0.5], ["Cr", "2i", 0.3308, 0.6723, 0.2507], ["Ru", "2i", 0.3314, 0.6711, 0.7502], ["O", "2i", 0.0062, 0.3729, 0.3544], ["O", "2i", 0.0085, 0.6226, 0.147], ["O", "2i", 0.3673, 0.3684, 0.65], ["O", "2i", 0.3704, 0.3721, 0.1491], ["O", "2i", 0.3726, 0.0033, 0.8556], ["O", "2i", 0.3779, 0.9903, 0.3533]], "relaxed_in": "r²SCAN+U (U = 1 eV on Cr)", "starting_structure": "a calculated one from the Open Quantum Materials Database"}, "values": {"gap_slope_with_pressure_meV_per_GPa": -3.2, "gap_slope_with_log_volume_eV": 0.47, "least_direct_gap_slope_with_log_volume_eV": 0.27, "log_moment_slope_with_log_volume": 0.36, "hydrostatic_bulk_modulus_GPa": 146}, "ground_state": {"method": "r²SCAN+U", "program": "dft", "energy_above_hull_meV_per_atom": 31, "band_gap_eV": 0.65, "magnetic_order": "antiferromagnetic", "kind_of_order_is_decided_in_this_method": false}, "notes_on_the_results": {"notes": ["With 2% less and more volume (steps of 0.02 in ln V), and the shape and atoms relaxed, in the same magnetic order, the pressure changes by +3.03 and −2.81 GPa, which is a bulk modulus of 146 GPa. Each 1% of volume changes a by 0.23%, b by 0.22% and c by 0.55%, and the angles too.", "The r²SCAN+U gap changes by −10 meV when squeezed and by +9 meV when stretched, so dE/d ln V is 0.47 eV and dE/dP is −3.2 meV per GPa.", "The least direct gap changes by −6 meV when squeezed and by +5 meV when stretched, so its dE/d ln V is 0.27 eV and its dE/dP is −1.9 meV per GPa.", "The integral of the spin density's size, which is 0.56 μB per atom, changes by −0.70% when squeezed and by +0.72% when stretched, so d ln m/d ln V is 0.36.", "A slope of under 1 eV in the volume is within the method's error, so even its sign is unsure.", "The remaining notes are on the crystal's structure and ground state.", "The crystal's structure is within 0.1 Å of space group C2/c.", "The crystal's relaxation began in space group P-31c with 18 atoms in the primitive cell, and didn't keep that symmetry.", "The magnetic order is undecided, since the states that were compared may fill their orbitals differently.", "The crystal has moments on Ru, which has no U, and in our tests on such compounds the gap in r²SCAN+U was typically a third of HSE06's.", "The ground state leaves out spin–orbit coupling, which is strong on Ru, and can change or remove the moments, and with them the order and any gap."]}, "run_times": {"this_property": ["r²SCAN+U relaxation in a fixed cell, 9 runs (36 atoms, 96 k-points, spin-polarised): from 2.4 min (4 steps) to 14 min (8 steps) on 16 vCPUs, summing to 46 min.", "r²SCAN+U single point with band energies, 3 runs (36 atoms, 96 k-points, bands at 78 k-points, spin-polarised): 81 to 99 s each on 16 vCPUs, summing to 4.5 min.", "Together these used 14 vCPU-hours."]}}